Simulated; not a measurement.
{"fragment": "Mo(N(CH3)2)4", "formula": "MoC8H24N4", "covered_by": "Al*, 9 in the cell, or 5.4 a nm²", "face": "Mo(321)", "about": "Part of a network of reactions for the thermal atomic layer deposition of Mo on itself. The slab was cut from the crystal at rev-vdW-DF2's lattice (a = 3.149 Å), and is 8.2 Å thick, with its lowest 45% of atoms held. It has narrow (110) terraces, between close-packed steps. In rev-vdW-DF2's tests of this slab with Cl, CO and an adatom, a finer k-mesh than the energies' moved an energy of adsorption by up to 0.02 eV (0.9%), a wider cell (where the site was the same) by 0.010 eV (0.5%), and more held layers by 0.007 eV (0.4%), where the percentages are of those energies' mean size.", "method": "Plane-wave PAW DFT in our DFT code. rev-vdW-DF2 made the structures and vibrations, from starts that learned potentials proposed, and r²SCAN+rVV10, optB88-vdW and RPBE are single points on those structures. optB88-vdW is close kin to rev-vdW-DF2, so their agreement shows little. RPBE has no dispersion, so it binds large fragments too weakly, to the slab and to each other. A star marks what is adsorbed. Energies are electronic, with no zero-point energy unless they say so. PET-MAD ran with D3 dispersion. The slab is Mo99, with its lowest 45 atoms held, in a cell of 1.67 nm² by 27.5 Å, with a dipole correction. Its k-mesh is 2×2 shifted for structures and 2×2 shifted for energies, which are extrapolated from a Gaussian smearing of 0.2 eV. Each energy had a search for lower electronic states. rev-vdW-DF2's also tested for a magnet, and the other methods have spin only where it found one. In a bond or a structure the slab's atoms are marked (s) and the layer's (l), and z is from the slab's highest atom under the layer alone. Atoms count as bonded within 1.22 times the sum of their covalent radii plus 0.1 Å, and hollows of different stacking aren't told apart. Wavenumbers are with the slab held still, so by the reduced mass the stretch of a bond to one of its atoms is too low, by up to about half where that atom is much the lighter. The layer is held still too, so the stretch of a heavy atom's bond to one of its light atoms can be several times too low. The layer serves as the surface. Its atoms stay near their places in the lowest arrangement found in which all touch the slab, and none of the slab's moves by over about 1.8 Å. Each energy is taken against that layer alone. Whatever the equation names is added to the whole layer. Whether such a layer would form, or last at a process's temperature, isn't tested here.", "the_layer_alone_in_rev-vdW-DF2": {"copies_by_their_bonds": {"Al to 6 Mo": 9}, "contacts_of_bonding_length_between_copies": {"Al–Al": 9}}, "known_errors": ["Against 9 binding energies of H, O and small molecules on Ru, Rh and Ir, derived from measurements, the mean absolute error was 0.33 eV (29% of the mean size) in rev-vdW-DF2, 0.49 (43%) in r²SCAN+rVV10, 0.33 (29%) in optB88-vdW and 0.29 (25%) in RPBE. In rev-vdW-DF2, all of them were too strong. RPBE's error is mostly that of NH₃ and two alkanes, which it binds too weakly or not at all. In rev-vdW-DF2, 7 differences between them of over 0.2 eV (0.61 on average) were 25% off, and 100% had the right sign. So rev-vdW-DF2 missed our pass mark (0.2 eV and 25%, with differences under 50% off and 85% right in sign). Trends between faces are barely tested. No measured case had a halogen, a precursor or a large ligand, or was on Mo or a compound.", "In all 26 whole reactions that were checked against tabulated enthalpies (of metal halides, carbonyls and RuO₄), all four methods put the way from the gaseous precursor to the film too far uphill, by a mean 1.6 to 1.9 eV a molecule (47% to 57% of the mean size). Their spread doesn't show this error, and how it's shared among the steps is unknown.", "That check is of clean faces. Among spectators only two values were checked, water's binding among O on Ru and CO's barrier to burning among O on Rh (with 0.44 of a layer, against the measured 0.5), and the mean absolute error was 0.18 eV (20% of the mean size) in rev-vdW-DF2, 0.33 (37%) in r²SCAN+rVV10, 0.18 (21%) in optB88-vdW and 0.27 (30%) in RPBE. These are too few for a pass.", "A lower arrangement may exist. A fragment that is no step's reactant has seldom had such a start.", "Of 161 random states and tops on covered faces, a search twice as long from another seed found one lower by over 0.1 eV for 29 (18%), by 1.12 eV at most, and only a higher one for 25. It found one for 1 of the 2 that had none.", "In 14 random cases with no spin in the narrower cells, VASP's r²SCAN+rVV10 gave the saddles' heights over their two ends within 0.008 eV of this program's on average (1.0% of their mean size), and 0.04 eV at worst."], "search": "The learned potential PET-MAD relaxed 112 starts, and then 96 changes to the lowest. The starts brought the free molecule down onto the layer, and as that could bond its centre to the surface, 72 more were docked. Another learned potential relaxed the lowest again, with more starts. DFT relaxed 4 of the proposed structures.", "reaction": "Mo(N(CH3)2)4(g) → Mo(N(CH3)2)4*", "its_energy_eV": {"covered": {"rev-vdW-DF2": -2.76, "r²SCAN+rVV10": -3.03, "optB88-vdW": -2.75, "RPBE": 0.38, "range": "3.41 eV, 153% of their mean size (0.28 eV without RPBE)", "signs": "differ, but only by RPBE's"}, "clean": {"rev-vdW-DF2": -4.31, "r²SCAN+rVV10": -4.8, "optB88-vdW": -4.26, "RPBE": -0.95}}, "rise_from_the_clean_face_eV": {"rev-vdW-DF2": 1.55, "r²SCAN+rVV10": 1.77, "optB88-vdW": 1.51, "RPBE": 1.32, "range": "0.45 eV, 29% of their mean size (0.26 eV without RPBE)", "signs": "agree"}, "in_rev-vdW-DF2": {"bonded": "Mo to 2 Al and 2 Mo; N to 1 Mo (×2); N to 1 Al; C to 1 Mo; H to 1 Mo (×2)", "bonded_on_the_clean_face": "Mo to 4 Mo; N to 1 Mo (×3); C to 1 Mo (×2)", "bonds_to_the_slab_Å": {"Mo1–Al(l)": [2.51, 2.96], "Mo1–Mo(s)": [2.76, 2.98], "N6–Mo(s)": [2.21], "N15–Al(l)": [1.95], "N33–Mo(s)": [2.42], "C34–Mo(s)": [2.52], "H35–Mo(s)": [2.16], "H36–Mo(s)": [2.17]}, "own_bonds_Å": {"Mo1–N6": 2.27, "C2–N6": 1.47, "N6–C7": 1.48, "Mo1–N15": 2.38, "C11–N15": 1.48, "N15–C16": 1.47, "Mo1–N24": 1.97, "C20–N24": 1.44, "Mo1–C25": 2.66, "N24–C25": 1.45, "Mo1–N33": 2.15, "C29–N33": 1.48, "N33–C34": 1.45, "C34–H35": 1.14}, "bader_charge_e": -1.59, "bader_charges_e": {"Mo1": 0.69, "C2": 0.29, "N6": -1.08, "C7": 0.31, "C11": 0.29, "N15": -1.3, "C16": 0.31, "C20": 0.34, "N24": -1.03, "C25": 0.31, "C29": 0.29, "N33": -1.08, "C34": 0.21}, "work_function_eV": {"the_layer_alone": 4.58, "with_it": 3.55}, "structure_Å": "Mo1 0.00 0.00 2.58; C2 2.95 -1.46 2.85; H3 2.50 -2.33 2.35; H4 4.01 -1.41 2.55; H5 2.92 -1.61 3.95; N6 2.26 -0.22 2.46; C7 3.02 0.82 3.19; H8 4.07 0.85 2.83; H9 2.58 1.81 3.06; H10 3.05 0.59 4.27; C11 -2.67 1.84 3.28; H12 -2.25 2.56 2.55; H13 -2.30 2.11 4.28; H14 -3.77 1.97 3.27; N15 -2.31 0.45 2.94; C16 -2.95 -0.37 3.98; H17 -2.60 -1.41 3.98; H18 -4.06 -0.38 3.87; H19 -2.73 0.05 4.98; C20 0.30 2.95 3.97; H21 -0.40 3.30 4.76; H22 0.04 3.45 3.03; H23 1.32 3.29 4.27; N24 0.25 1.51 3.82; C25 0.31 0.81 5.09; H26 0.21 -0.29 4.94; H27 -0.51 1.11 5.77; H28 1.27 0.96 5.62; C29 0.22 -2.81 3.43; H30 1.04 -2.19 3.82; H31 0.67 -3.71 2.96; H32 -0.39 -3.15 4.29; N33 -0.62 -2.06 2.48; C34 -1.85 -2.83 2.36; H35 -1.74 -3.69 1.61; H36 -2.74 -2.20 2.14; H37 -2.12 -3.37 3.29; Mo(s) -0.33 -1.34 0.18; Mo(s) 1.92 0.08 0.30; Al(l) -2.50 0.24 1.01; Al(l) -0.22 1.76 0.80; Mo(s) -2.76 -2.67 0.02"}, "doubts": ["Some of these results are doubtful; see the notes after them."], "notes_on_the_results": {"doubts": ["In rev-vdW-DF2 1 of 4 starts of Mo(N(CH3)2)4* on the clean face didn't stay as they were. The lowest of those became Mo(N(CH3)2)2* + 2 N(CH3)2*, 1.67 eV below the given state, which may be short-lived."]}, "run_times": ["a search for a fragment's layers with the learned potential PET-MAD (135 atoms): 2,510 s on 16 vCPUs (Intel Xeon).", "anneals by molecular dynamics, and relaxations with a learned potential, and not DFT (108 atoms): 92 s on one shared H100.", "relaxations with a learned potential, and not DFT, 2 runs (108 to 145 atoms): 2 to 32 s each on one shared H100.", "rev-vdW-DF2 relaxation of a slab in our DFT code, 6 runs (108 to 145 atoms): 187 to 1,231 s each on 16 vCPUs (AMD EPYC, Intel Xeon).", "rev-vdW-DF2 single point on a slab in our DFT code, with a search for lower electronic states, 4 runs (108 to 145 atoms): 54 to 1,470 s each on 16 vCPUs (AMD EPYC, Intel Xeon).", "a search for a fragment's poses with the learned potential PET-MAD (145 atoms): 2,141 s on 16 vCPUs (Intel Xeon).", "r²SCAN+rVV10 single point on a slab in our DFT code, with a search for lower electronic states, 2 runs (108 to 145 atoms): 460 to 547 s each on 16 vCPUs (Intel Xeon).", "optB88-vdW single point on a slab in our DFT code, with a search for lower electronic states, 2 runs (108 to 145 atoms): 75 to 81 s each on 16 vCPUs (AMD EPYC).", "RPBE single point on a slab in our DFT code, with a search for lower electronic states, 2 runs (108 to 145 atoms): 60 to 63 s each on 16 vCPUs (AMD EPYC, Intel Xeon).", "rev-vdW-DF2 force constants of an adsorbate by finite differences in our DFT code, 7 runs (145 atoms): 1,252 to 5,082 s each on 16 vCPUs (AMD EPYC, Intel Xeon)."]}